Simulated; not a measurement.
{"formula": "Ba3SrSi8O8N8", "space_group": "P1", "property": "Seebeck coefficient against doping and temperature", "of": {"carriers": "electrons"}, "method": {"name": "Boltzmann equation at a constant relaxation time, on HSE06's bands with spin–orbit coupling, as our own script fitted them to its levels and r²SCAN's", "program": "The DFT code and BoltzTraP2 26.3.1", "known_error": "In our only tests with gaps over 1 eV in r²SCAN, on three oxides and TiCoSb, whose gaps reach 2.2 eV, it fell short of all 14 measured coefficients, typically by a third. Our checks add no k-points between the lines that a note describes, so a value can occasionally be off by several times what they show, above all where many bands cross near an edge, as in a supercell."}, "notes": ["Each mass is that of one parabolic band with as many electrons and the same conductivity or Seebeck coefficient.", "While one sign of carrier conducts, the coefficient depends on how the relaxation time changes with energy, and not on its length. The second set of values has scattering in proportion to the density of states, which in doped crystals missed measurements by more, nearly always falling short, and sometimes had the wrong sign.", "The highest power factor is sought among the dopings of 10¹⁷ to 10²¹ per cm³ that give the coefficient the carriers' own sign, and leave the Fermi level within 0.5 eV of the gap.", "Doping only moves the Fermi level in the static crystal's bands, which is crude at 10²¹ per cm³. Phonon drag and polarons are left out, and whether the crystal can be so doped or so heated isn't calculated.", "The remaining notes are on the crystal's structure and ground state.", "The gap in r²SCAN is typically 20 to 30% too narrow, by our tests."], "caution": "Some of these results are doubtful; see the notes after them.", "values": {"net_doping_per_cm3": [1e+18, 1e+19, 1e+20, 1e+21], "seebeck_coefficient_microvolt_per_K": {"300 K": [-521, -323, -128, -15], "600 K": [-580, -381, -184, -38], "900 K": [-616, -418, -220, -66]}, "seebeck_coefficient_with_scattering_by_density_of_states_microvolt_per_K": {"300 K": [-517, -319, -124, 4], "600 K": [-571, -372, -173, 3], "900 K": [-599, -401, -201, -10]}, "seebeck_coefficient_by_axis_microvolt_per_K": {"best conducting": {"300 K": [-522, -324, -129, -15], "600 K": [-581, -383, -185, -35], "900 K": [-616, -418, -220, -58]}, "second": {"300 K": [-520, -321, -126, -16], "600 K": [-578, -380, -182, -42], "900 K": [-615, -417, -220, -74]}, "third": {"300 K": [null, null, null, null], "600 K": [null, null, null, null], "900 K": [null, null, null, null]}}, "conductivity_over_relaxation_time_1e18_per_ohm_m_s": {"300 K": [0.025, 0.25, 2.4, 17], "600 K": [0.024, 0.24, 2.3, 17], "900 K": [0.022, 0.22, 2.2, 16]}, "conductivity_over_relaxation_time_by_axis_1e18_per_ohm_m_s": {"best conducting": {"300 K": [0.047, 0.47, 4.6, 33], "600 K": [0.045, 0.45, 4.5, 32], "900 K": [0.043, 0.43, 4.2, 31]}, "second": {"300 K": [0.028, 0.27, 2.7, 18], "600 K": [0.026, 0.26, 2.5, 18], "900 K": [0.024, 0.24, 2.4, 18]}, "third": {"300 K": [null, null, null, null], "600 K": [null, null, null, null], "900 K": [null, null, null, null]}}, "fermi_level_above_the_conduction_band_bottom_eV": {"300 K": [-0.1, -0.04, 0.04, 0.37], "600 K": [-0.25, -0.12, 0.02, 0.36], "900 K": [-0.4, -0.22, -0.03, 0.33]}, "conductivity_mass_in_electron_masses": {"300 K": [1.1, 1.1, 1.2, 1.6], "600 K": [1.2, 1.2, 1.2, 1.7], "900 K": [1.3, 1.3, 1.3, 1.7]}, "seebeck_mass_in_electron_masses": {"300 K": [1.2, 1.2, 1.1, 0.51], "600 K": [0.98, 0.97, 0.9, 0.64], "900 K": [0.86, 0.86, 0.82, 0.75]}, "highest_power_factor_over_relaxation_time_1e10_W_per_m_K2_s": {"300 K": 4.3, "600 K": 7.9, "900 K": 11}, "doping_at_that_power_factor_per_cm3": {"300 K": 6e+19, "600 K": 1e+20, "900 K": 2e+20}, "seebeck_coefficient_at_that_power_factor_microvolt_per_K": {"300 K": -169, "600 K": -171, "900 K": -172}, "gap_of_these_bands_eV": 5.34}, "structure": {"cell": {"a": 4.805, "b": 5.502, "c": 14.326, "alpha": 88.92, "beta": 89.24, "gamma": 90.03}, "sites": [["Ba", "1a", 0, 0, 0], ["Ba", "1a", 0.0043, 0.5052, 0.4449], ["Ba", "1a", 0.5022, 0.9864, 0.4973], ["Sr", "1a", 0.4815, 0.4734, 0.9388], ["Si", "1a", 0.4417, 0.9837, 0.7758], ["Si", "1a", 0.4461, 0.4908, 0.672], ["Si", "1a", 0.4679, 0.2013, 0.1717], ["Si", "1a", 0.4668, 0.6947, 0.2652], ["Si", "1a", 0.9642, 0.9992, 0.2714], ["Si", "1a", 0.9709, 0.5023, 0.1678], ["Si", "1a", 0.9436, 0.2961, 0.7708], ["Si", "1a", 0.9473, 0.7995, 0.6767], ["O", "1a", 0.0059, 0.0434, 0.3813], ["O", "1a", -0.0123, 0.3685, 0.878], ["O", "1a", 0, 0.8746, 0.5687], ["O", "1a", 0.0348, 0.5503, 0.0585], ["O", "1a", 0.508, 0.1465, 0.0623], ["O", "1a", 0.508, 0.6224, 0.3739], ["O", "1a", 0.4889, 0.913, 0.8842], ["O", "1a", 0.5048, 0.4409, 0.563], ["N", "1a", 0.1136, 0.7202, 0.2409], ["N", "1a", 0.0909, 0.0127, 0.7499], ["N", "1a", 0.1162, 0.2221, 0.1998], ["N", "1a", 0.0933, 0.5143, 0.6971], ["N", "1a", 0.5877, 0.2713, 0.7485], ["N", "1a", 0.5914, 0.7731, 0.7002], ["N", "1a", 0.6164, 0.9776, 0.242], ["N", "1a", 0.619, 0.4806, 0.1941]], "relaxed_in": "r²SCAN", "starting_structure": "a calculated one from the Materials Project"}, "ground_state": {"method": "r²SCAN", "program": "dft", "energy_above_hull_meV_per_atom": 3, "magnetic_order": "none"}, "notes_on_the_results": {"notes": ["The bands are r²SCAN's, corrected by a fit to HSE06's own levels at 37 k-points. Near the edges the fit misses a point that is left out of it by about 1 meV, on average.", "The bands have a gap of 5.34 eV, against a gap of 4.40 eV in r²SCAN with spin–orbit coupling.", "The sums count the calculated bands' states within 1.2 eV of the band edges, with BoltzTraP2's limit on the Fermi function's argument (fd._FD_XMAX) set to 60. For the second set, our script finds the mean squared velocity at each energy in bins of 0.005 meV, on up to eight randomly shifted k-meshes.", "BoltzTraP2 interpolated the bands from 994 k-points that symmetry leaves distinct, and misses further points near the edges by about 1 meV. The crystal's lattice planes lie up to 14.3 Å apart, so each k-point near a band edge was put on a line of 16 across the zone, at right angles to those planes. As a check, the sums were repeated with lines of half as many, and with a Fourier series that is smoother from one line to the next, each time with other random shifts. That changes the given tables of Seebeck coefficients and conductivities by 1% or less, with a coefficient's size taken as at least 86 μV/K and at most 500. The values along an axis are null wherever it conducts under 2% as well as the best, since the fit's errors of a few meV can exceed the bands' own dispersion along it.", "The values without an axis are for grains of all orientations side by side. In so low a symmetry the axes are the conductivity's principal ones, which are found anew at each doping and temperature. It can conduct under 5% as well along the third as it does at best, so the coefficient there is of little use."]}, "run_times": {"this_property": ["r²SCAN+SOC single point with band energies, 7 runs (28 atoms, 24 k-points): from 32 s (bands at 7 k-points) to 2.1 min (bands at 54 k-points) on 16 vCPUs (Intel Xeon), summing to 9.4 min.", "Gaussian-process model of a hybrid's correction to the bands, 3 runs: 3 s each on 4 vCPUs (AMD EPYC), summing to 9 s.", "HSE06+SOC single point with band energies, 3 runs (28 atoms, 12 k-points, light settings): from 2.9 min (bands at 9 k-points) to 4.4 min (bands at 12 k-points) on 32 vCPUs (Intel Xeon), summing to 10 min.", "r²SCAN+SOC single point with band energies, 8 runs (28 atoms, 24 k-points): from 3.6 min (bands at 93 k-points) to 10 min (bands at 94 k-points) on 16 vCPUs (Intel Xeon), summing to 62 min.", "BoltzTraP2, band interpolation and Boltzmann transport, 3 runs (28 atoms, 24 bands): from 29 s (498 irreducible k-points) to 67 s (994 irreducible k-points) on 4 vCPUs (AMD EPYC), summing to 2.6 min.", "Together these used 25 vCPU-hours."]}}